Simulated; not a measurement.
{"formula": "C15H12MoN2O6", "space_group": "P-1", "property": "refractive index and optical absorption", "method": {"name": "r²SCAN+rVV10 by independent particles, moved to HSE06's gap, without excitons, local fields, phonons or spin–orbit coupling", "program": "dft", "known_error": "In our tests on three crystals of molecules or rare-gas atoms the refractive index was 6 to 9% too high, partly because their relaxed cells are denser than the measured ones."}, "notes": ["The onsets rest on HSE06's gap, which is too narrow in such crystals, and leave out excitons, which lower a real edge and so take back much of that error, or reverse it. In our two tests, that gap lay 0.3 and 0.4 eV above the measured edge of absorption.", "Coordinates of k are in the reciprocal axes of the conventional cell."], "caution": "The crystal's structure or ground state is in some doubt; see the notes after the results.", "values": {"refractive_index_at_long_wavelengths": 2.06, "electronic_permittivity": 4.37, "refractive_index_at_589_nm": 2.29, "refractive_index_at_589_nm_by_polarisation": {"at 34° from b": 1.65, "at 40° from a": 2.1, "at 47° from c": 3.01}, "birefringence_at_long_wavelengths": 0.851, "birefringence_at_589_nm": 1.365, "abbe_number": null, "onset_of_direct_absorption_at_1_per_μm_eV": 1.92, "onset_above_band_gap_eV": 0.05, "onset_of_direct_absorption_at_10_per_μm_eV": 2.06, "direct_absorption_at_589_nm_per_μm": 8.8, "efficiency_of_an_ideal_solar_cell_0.5_μm_thick_by_direct_absorption_percent": 23.5}, "structure": {"cell": {"a": 9.09, "b": 9.734, "c": 10.238, "alpha": 63.86, "beta": 64.25, "gamma": 89.76}, "sites": [["N", "2i", 0.1767, 0.096, 0.4777], ["N", "2i", 0.2194, 0.2116, 0.3204], ["H", "2i", -0.0151, 0.1966, 0.5578], ["H", "2i", 0.0213, 0.379, 0.7034], ["H", "2i", 0.0604, 0.4725, 0.2482], ["H", "2i", 0.1434, 0.502, 0.7247], ["H", "2i", 0.2158, 0.2739, 0.758], ["H", "2i", 0.2257, 0.8921, 0.1744], ["H", "2i", 0.2292, 0.4306, 0.0635], ["H", "2i", 0.2426, 0.6167, 0.3342], ["H", "2i", 0.3492, 0.0642, 0.8674], ["H", "2i", 0.3523, 0.6154, 0.766], ["H", "2i", 0.3614, 0.7957, 0.0289], ["H", "2i", 0.4123, 0.2977, 0.4881], ["Mo", "2i", 0.3366, 0.9252, 0.4985], ["C", "2i", 0.0203, 0.003, 0.2314], ["C", "2i", 0.0161, 0.2228, -0.003], ["C", "2i", 0.0162, 0.4421, 0.7707], ["C", "2i", 0.0472, 0.1028, 0.5961], ["C", "2i", 0.0555, 0.8764, 0.8305], ["C", "2i", 0.1604, 0.1981, 0.8907], ["C", "2i", 0.1674, 0.9828, 0.1218], ["C", "2i", 0.236, 0.0792, 0.9529], ["C", "2i", 0.3451, 0.4203, 0.9773], ["C", "2i", 0.3556, 0.1987, 0.2131], ["C", "2i", 0.3578, 0.6083, 0.2447], ["C", "2i", 0.4135, 0.5232, 0.8096], ["C", "2i", 0.4251, 0.7084, 0.0764], ["C", "2i", 0.4252, 0.3039, 0.0369], ["C", "2i", 0.4366, 0.4898, 0.3029], ["O", "2i", 0.0624, 0.6633, 0.0545], ["O", "2i", 0.1953, 0.8551, 0.7284], ["O", "2i", 0.2437, 0.7882, 0.4814], ["O", "2i", 0.3626, 0.39, 0.4673], ["O", "2i", 0.4344, 0.0881, 0.2638], ["O", "2i", 0.4715, 0.1237, 0.5117]], "relaxed_in": "r²SCAN+rVV10", "starting_structure": "a measured one from the Crystallography Open Database"}, "ground_state": {"method": "r²SCAN+rVV10", "program": "dft", "energy_above_hull_meV_per_atom": 258, "magnetic_order": "none"}, "notes_on_the_results": {"notes": ["Every transition is moved up by 0.58 eV, which makes the least direct gap 1.92 eV, as in HSE06. The band gap in HSE06 is 1.87 eV, and without phonons nothing is absorbed between the two.", "The transition across r²SCAN+rVV10's least direct gap, at the zone-boundary point k = (0, 0.5, 0.5), is weak: its Kane energy 2|p|²/m is 0.12 eV, as a mean over polarisations. The first transition at that point whose mean Kane energy is 1 eV or more lies 1.55 eV higher.", "Some polarisation reaches 1 per μm at 1.92 eV, and at 2.19 eV all of them do, a spread of 0.27 eV. The first polarisation lies at 44° from c and the last at 39° from b, 88° apart.", "Up to 9 eV, the mean ε₂, smoothed by 0.1 eV, has 6 peaks, of which the lowest in energy and the most prominent are 3.4 at 2.3 eV, 3.3 at 3.6 eV, 4.5 at 5.3 eV and 3.1 at 6.0 eV.", "Light of 589 nm lies above the direct gap, so the index there is the real part of a complex one, which we haven't tested and which can change fast with the wavelength. The mean index doesn't rise from 656 nm to 486, where it is 2.45 and 2.13, so it has no Abbe number.", "The mean indices, the absorption, its onsets and the efficiency are from n and k averaged over the three principal polarisations, whose permittivities are the eigenvalues of the complex tensor. The electronic permittivity is the mean of those eigenvalues in the static limit, and so needn't be the mean index squared. At 589 nm the three polarisations have indices of 1.73, 2.20 and 2.93, and coefficients 4πk/λ of 1.5, 3.8 and 21 per μm. The principal polarisations aren't all linear here, so their indices differ from those of linear ones, which give the birefringence. The onsets that are given for single polarisations are for linear ones, which needn't be these. Where the polarisations differ much, a real film or powder can be far from their mean, depending on its grains' size and orientation.", "Sunlight (AM1.5G) offers 17.6 mA/cm² above the band gap of 1.87 eV, of which a film 500 nm thick on a mirror, with no reflection at its front, absorbs 16.2. With only the radiative loss of a perfect absorber with that gap, a film's efficiency would be 23.5%.", "The remaining notes are on the crystal's structure and ground state.", "In our tests on crystals of molecules, so narrow a gap in r²SCAN+rVV10 was typically 25 to 40% narrower than HSE06's."]}, "run_times": {"this_property": ["HSE06 single point with band energies (72 atoms, 12 k-points, bands at 6 k-points): 51 s on 32 vCPUs (Intel Xeon).", "r²SCAN+rVV10 single point with independent-particle optics (72 atoms, 3×3×3 k-mesh, 315 bands, k·p interpolation between the k-points): 74 s on 16 vCPUs (Intel Xeon).", "r²SCAN+rVV10 single point with independent-particle optics (72 atoms, 3×3×3 k-mesh, 1 k-point for the optics, 96 empty bands): 51 s on 16 vCPUs (Intel Xeon).", "Together these used 61 vCPU-minutes."]}}